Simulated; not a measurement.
{"formula": "FeAl", "space_group": "Cm", "property": "plasma frequency and Fermi velocity", "method": {"name": "r²SCAN", "program": "The DFT code and BoltzTraP2 26.3.1", "known_error": "In our tests on 28 metals, its plasma frequencies missed the measured ones by 13% in the median and were mostly too high, most of all in the magnets Fe and FeSn, at 1.7 and 2.6 times the measured."}, "notes": ["BoltzTraP2 interpolated the bands from 1009 irreducible k-points. The sums over the Fermi surface are at 300 K, without spin–orbit coupling. The plasma frequency is Drude's, unscreened. All electrons are taken to have one mean free path λ, which isn't calculated. Correlations that make electrons heavier are left out.", "These are the figures of the magnetic order that is given, and can change much with that order.", "The remaining notes are on the crystal's structure and ground state.", "r²SCAN puts the magnetic metals Cr, Fe and Co too low in energy beside many of their compounds, so one that has been made can seem unstable, most of all where that element is among its competing phases.", "r²SCAN can give a metal moments that are too large, or that the real one lacks, and can choose the wrong order."], "values": {"plasma_frequency_eV": 2.42, "rms_fermi_velocity_1e5_m_per_s": 2.85, "resistivity_times_mean_free_path_1e-16_ohm_m2": 25.8, "lowest_plasma_frequency_eV": 1.56, "highest_plasma_frequency_eV": 3.23, "resistivity_times_mean_free_path_along_best_axis_1e-16_ohm_m2": 15.4, "resistivity_times_mean_free_path_along_worst_axis_1e-16_ohm_m2": 51.5}, "structure": {"cell": {"a": 8.989, "b": 2.957, "c": 6.214, "beta": 110.2}, "sites": [["Fe", "2a", 0, 0, 0], ["Fe", "2a", 0.0229, 0, 0.5036], ["Fe", "2a", 0.3673, 0, 0.1867], ["Al", "2a", 0.3565, 0, 0.6655], ["Al", "2a", 0.675, 0, 0.3123], ["Al", "2a", 0.6784, 0, 0.8566]], "relaxed_in": "r²SCAN", "starting_structure": "a calculated one from the Alexandria database"}, "ground_state": {"method": "r²SCAN", "program": "dft", "energy_above_hull_meV_per_atom": 43, "magnetic_order": "antiferromagnetic"}, "notes_on_the_results": {"notes": ["The plasma frequency is 3.23 eV along b, 2.16 at 7° from the normal to the bc plane and 1.56 at 7° from c, with a root mean square of 2.42. On their own k-mesh, these sums have 0.36 states per eV and atom at the Fermi level.", "The resistivity times λ is 15.4 × 10⁻¹⁶ Ω m² along b, 31.7 at 5° from a and 51.5 at 5° from the normal to the ab plane, with a harmonic mean of 25.8.", "The remaining notes are on the crystal's structure and ground state.", "Another structure of this formula, one built by analogy with a form of FeGa, in space group R-3m, lies 32 meV per atom below the crystal."]}, "run_times": {"this_property": ["r²SCAN single point with band energies, 6 runs (12 atoms, 576 k-points, spin-polarised): from 21 s (bands at 138 k-points) to 52 s (bands at 504 k-points) on 16 vCPUs (AMD EPYC), summing to 4.1 min.", "BoltzTraP2, band interpolation and Boltzmann transport, 3 runs (12 atoms, 12 bands): from 4 s (138 irreducible k-points) to 7 s (1,009 irreducible k-points) on 4 vCPUs (AMD EPYC), summing to 15 s.", "Together these used 67 vCPU-minutes."]}}